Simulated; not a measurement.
{"film": "amorphous In–Ga oxide (In:Ga = 1:1)", "defect": "an added O₂ molecule", "series": "O₂ molecules in amorphous In–Ga oxide (In:Ga = 1:1), from site to site", "method": "Plane-wave PAW DFT in our DFT code, at the one k-point (¼, ¼, ¼) and at the film's own fixed lattice. r²SCAN found the structures, with the middle of a smooth cutoff at 330 eV in the searches and then at 540 eV. HSE06, DD-PBE0 and HISS are single points at those structures, at 510 eV. DD-PBE0 has 1/ε∞ = 0.275 of exact exchange, by the film's calculated ε∞, and HISS is a double range-separated hybrid. An even number of electrons was relaxed without spin, and then tested for a lower magnetic state in r²SCAN, but not in the hybrids. \"HSE06, relaxed\" is no single point, but has each structure converged again in HSE06. At each charge DFT relaxed starting structures about the site. Where a first round of those gave a form of the wanted sort, with an even number of electrons, a learned potential proposed more. The lowest form of that sort was taken, which needn't be the lowest in the cell. Where hops were searched, it then settled, step by step, into any lower minimum that it reaches with its charge kept, either over less than 0.2 eV or, if that minimum is no hop away, by a way no higher than its lowest hop. The film wasn't annealed about it. The two added O stay bonded: as a molecule at 0, a superoxide at −1 and a peroxide at −2. Unlike other even forms, the molecule was relaxed with spin, as a triplet, and has to keep at least 1.4 of its spin of 2 on its own atoms. Two separate added O may lie lower, and so may the charge −4, as two oxide ions. The first starts lay within about 3.5 Å of the chosen O, and were followed wherever they relaxed to. No dispersion correction was added, which would lower a molecule's energy in the film. Its turning and rattling are treated as harmonic vibrations, which is crude in a wide void. A formation energy has the Fermi level at the same method's conduction edge, counts O from ½O₂ at rest, and has Kumagai and Oba's correction for a charge's images. A level (q/q′) is the Fermi level at which those charges' lowest forms tie. Unless they say otherwise, levels are counted from the same method's conduction edge in the perfect cell, with its atoms at rest, so a positive one is in the band. The valence edge is that cell's highest filled level, and a level under it means that the holes would rather be in the band. Two charges' forms may lie at different places, and what is calculated from both then includes the energy of that move. The edges are from a 2×2×2 mesh through Γ. Electrons that spread over more than a quarter of the atoms are the band's, and give no value. Atoms' charges and spins, lengths and harmonic wavenumbers are r²SCAN's, the last with all but the defect's own atoms held. A free energy adds the ideal gases, those atoms' modes and an O₂'s spin states, less the chosen O's three modes for each O of the film that those atoms include or replace, and no other change in the film's vibrations or edges. To see whether the glass itself had relaxed, each of r²SCAN's forms was undone and relaxed, which can miss a gain. A form one hop away wasn't, and may include one. It's the end of a hop that was recorded, and others may end lower. In, Ga and Zn count as bonded to O, F or N within 2.65, 2.35 and 2.5 Å, and to Cl within 0.35 more. Two anions are bonded within 2.1 Å, or 2.3 with Cl. A metal's count of O leaves out an added O₂. Its bond to O is broken or made if it passes that length by 0.15 Å on both sides. Coordinates are in Å from the middle of the defect's anions, or from the O that has most of a lone hole, as are a form's distances to the chosen site and to other forms. The film's change leaves out any atom that is added or taken out, with its bonds.", "film's_making": "The film is modelled by 8 cubic, periodic and stoichiometric cells of 180 atoms, with no surface and no hydrogen of their own. A learned potential cooled each from a melt, at 10 K/ps from 1,900 to 700 K, at no pressure. r²SCAN relaxed the cells to zero pressure, though a cube keeps a shear stress of about 1 GPa, and aged them: it put a vacancy (neutral, and +2) or a proton at each O, or a hydride beside each metal atom, relaxed, undid that and relaxed again, and kept any form that was over 0.04 eV lower with no O–O or metal–metal bond. A wider search can still find lower ones. A sputtered or ALD film isn't made so, and its structure may differ.", "known_errors": "At 30 sites of ten such defects in three compositions, r²SCAN's search was repeated with up to twice the starts and other random shakes. Of their 55 forms, 51 kept their energy within 0.05 eV. The other four differed by 0.3 to 0.5 eV (20 to 35% of r²SCAN's mean gap), two each way, so a search can miss a lower form. In cells four times as large, relaxed again in r²SCAN at the lower cutoff and with no new search, 55 formation energies moved by 0.13 eV, and 39 levels by 0.12 (root mean squares; both about 9% of that gap). Those of charged added O, of two holes and of two trapped electrons moved by up to 0.5. At the same structures, 16 r²SCAN levels differed in VASP by 0.04 eV, and 47 formation energies by 0.08 (root mean squares; 3 and 6% of that gap). From each method's conduction edge, 27 two-electron levels of added O, and of N, F or Cl in an O's place, lay on average 0.60 eV higher in r²SCAN than in the RPA with G₀W₀'s edge, and 0.42 higher in HSE06 (20 and 14% of G₀W₀'s gap). DD-PBE0's and HISS's differed from the RPA's by 2 and 4% of it (root mean squares).", "lab_check": "No energy or level of this defect in an amorphous film was compared with a measurement, so those and their trends with composition are unchecked. We found no sound measured energy of a peroxide of In, Ga or Zn. In crystals, the enthalpies of making Li₂O₂, SrO₂ and BaO₂ from their metals' oxides and O₂ were compared with measured ones, at 298 K and with r²SCAN's harmonic modes. HSE06's were too high by 0.29 eV for each added O (a root mean square; 49% of their size), which misses our bar of 0.2 eV, DD-PBE0's by 49%, HISS's by 41% and r²SCAN's by 27%. HSE06's changes between metals were off by 17% of the measured changes, within our bar of 50%. HSE06's gap of amorphous InGaZnO₄ is 21% under measured ones, and DD-PBE0's and HISS's are 8 to 9% over.", "cell": {"atoms": "In36 Ga36 O108", "side_Å": 13.31, "film's_density_g/cm³": 6.02}, "site": "cell 4, site 160, an O that was chosen beside its cell's widest void", "cell's_gap_eV": {"r²SCAN": 1.42, "HSE06": 2.5, "DD-PBE0": 3.45, "HISS": 3.5, "HSE06, relaxed": 2.54}, "calculated_static_permittivity_in_the_correction": 12.9, "charges": [{"charge": "0", "starting_structures": "28, of which 1 shared their charge with a band, or had another spin on the molecule", "it_is": "a triplet O₂ molecule", "bonds": ["O–O at 1.206 Å"], "its_anions": [{"atom": "O", "its_metals_(and_how_many_O_each_has)": "none", "Bader_charge_e": -0.04, "spin": 0.93}, {"atom": "O", "its_metals_(and_how_many_O_each_has)": "none", "Bader_charge_e": -0.04, "spin": 0.93}], "from_the_chosen_site_Å": 2.38, "film's_change": {"furthest_move": "O by 0.33 Å"}, "its_own_atoms'_wavenumbers_cm⁻¹": [1582, 217, 213, 123, 113, 97], "formation_energy_eV": {"r²SCAN": 0.42, "HSE06": 0.81, "DD-PBE0": 0.79, "HISS": 0.7, "HSE06, relaxed": 0.8}, "to_add_for_a_free_energy_eV": {"against": "0.2 bar of O₂", "100 °C": 0.63, "250 °C": 0.86}}, {"charge": "−1", "starting_structures": "14", "it_is": "a superoxide ion", "bonds": ["O–O at 1.322 Å"], "its_anions": [{"atom": "O", "its_metals_(and_how_many_O_each_has)": "In at 2.38 Å (6 O)", "Bader_charge_e": -0.36, "spin": 0.5}, {"atom": "O", "its_metals_(and_how_many_O_each_has)": "In at 2.26 Å (5 O), Ga at 2.27 Å (4 O)", "Bader_charge_e": -0.46, "spin": 0.38}], "from_the_chosen_site_Å": 3.91, "film's_change": {"furthest_move": "O by 0.43 Å"}, "its_own_atoms'_wavenumbers_cm⁻¹": [1167, 418, 291, 263, 238, 217], "highest_filled_Kohn–Sham_level,_where_it's_over_the_valence_edge_and_lies_at_the_defect,_from_the_conduction_edge_eV": {"HSE06, relaxed": -2.19}, "formation_energy_eV": {"r²SCAN": 0.01, "HSE06": 0.31, "DD-PBE0": -0.11, "HISS": -0.2, "HSE06, relaxed": 0.26}, "of_which_the_images'_correction_in_r²SCAN_eV": 0.09, "to_add_for_a_free_energy_eV": {"against": "0.2 bar of O₂", "100 °C": 0.73}}, {"charge": "−2", "starting_structures": "40", "it_is": "a peroxide ion", "bonds": ["O–O at 1.463 Å"], "its_anions": [{"atom": "O", "its_metals_(and_how_many_O_each_has)": "Ga at 2.15 Å (4 O), Ga at 2.34 Å (4 O), In at 2.45 Å (6 O)", "Bader_charge_e": -0.7}, {"atom": "O", "its_metals_(and_how_many_O_each_has)": "Ga at 2.08 Å (4 O), In at 2.16 Å (5 O)", "Bader_charge_e": -0.73}], "from_the_chosen_site_Å": 3.7, "film's_change": {"furthest_move": "O by 0.61 Å", "move_over_0.5_Å": "2 O", "bonds_made": "1 In–O"}, "atoms_within_3.5_Å_xyz": "O -0.56 -0.38 -0.27; O 0.56 0.38 0.27; Ga -0.87 -2.26 0.73; In 2.14 0.77 -1.15; Ga 0.47 2.29 1.09; In -2.38 1.21 0.15; Ga 0.00 -1.67 -2.14; O 0.39 -1.75 2.10; O -1.74 0.60 2.09; O -0.77 2.69 -0.31; Ga -0.17 -0.10 2.83; O 1.77 -1.17 -1.91; O -1.26 -2.59 -1.14; O 1.00 1.32 2.63; O 2.23 2.39 0.32; O -0.86 -0.37 -3.23; O 1.03 1.89 -2.64", "its_own_atoms'_wavenumbers_cm⁻¹": [896, 463, 373, 338, 311, 240], "highest_filled_Kohn–Sham_level,_where_it's_over_the_valence_edge_and_lies_at_the_defect,_from_the_conduction_edge_eV": {"r²SCAN": -0.83, "HSE06": -1.92, "DD-PBE0": -2.87, "HISS": -2.93, "HSE06, relaxed": -1.83}, "formation_energy_eV": {"r²SCAN": -0.24, "HSE06": -0.05, "DD-PBE0": -0.85, "HISS": -0.87, "HSE06, relaxed": -0.17}, "of_which_the_images'_correction_in_r²SCAN_eV": 0.36, "to_add_for_a_free_energy_eV": {"against": "0.2 bar of O₂", "100 °C": 0.77}}], "between_the_charges'_forms_in_r²SCAN_Å": {"0 and −1": 5.8, "0 and −2": 5.5, "−1 and −2": 0.3}, "levels_from_the_conduction_edge_eV": {"(0/−2)": {"r²SCAN": -0.33, "HSE06": -0.43, "DD-PBE0": -0.82, "HISS": -0.79, "HSE06, relaxed": -0.48}, "(0/−1)": {"r²SCAN": -0.41, "HSE06": -0.5, "DD-PBE0": -0.9, "HISS": -0.9, "HSE06, relaxed": -0.53}, "(−1/−2)": {"r²SCAN": -0.25, "HSE06": -0.36, "DD-PBE0": -0.74, "HISS": -0.67, "HSE06, relaxed": -0.43}}, "correlation_energy_U,_the_second_electron's_level_less_the_first's_eV": {"r²SCAN": 0.16, "HSE06": 0.15, "DD-PBE0": 0.16, "HISS": 0.23, "HSE06, relaxed": 0.1}, "stablest_of_these_charges_at_the_conduction_edge,_before_any_hop": {"r²SCAN": "−2", "HSE06": "−2", "DD-PBE0": "−2", "HISS": "−2", "HSE06, relaxed": "−2"}, "those_methods_agree_on_it": true, "note_on_the_runs": "A run of rough relaxations has up to four, with the time of all and the steps of the longest.", "run_times": ["rough r²SCAN relaxations of a search, in our DFT code, 7 runs (182 atoms): 855 to 2,608 s each on 8 vCPUs (AMD EPYC 9755).", "rough r²SCAN relaxations of a search, in our DFT code, 27 runs (180 to 182 atoms): 75 to 2,302 s each on 4 vCPUs (AMD EPYC, Intel Xeon).", "relaxations with a learned potential, and not DFT, 2 runs (182 atoms): 8 s each on one shared H100.", "r²SCAN relaxation and single point, in our DFT code (182 atoms): 1,426 s on 16 vCPUs (AMD EPYC).", "single points in HSE06, DD-PBE0, HISS, with the search for lower states, in our DFT code, 3 runs (182 atoms): 39 to 294 s each on one H100.", "HSE06 relaxation and single point, in our DFT code, 3 runs (182 atoms): 31 to 105 s each on one H100.", "r²SCAN force constants by finite differences, in our DFT code, 4 runs (180 to 182 atoms): 541 to 2,007 s each on 8 vCPUs (AMD EPYC 9755).", "r²SCAN relaxation and single point, in our DFT code, 2 runs (182 atoms): 448 to 896 s each on 8 vCPUs (AMD EPYC 9755).", "the molecule O₂ in each method, in our DFT code (2 atoms): 256 s on 8 vCPUs (AMD EPYC).", "rough r²SCAN relaxations of a search, in our DFT code (180 atoms): 12 s on one H200.", "r²SCAN relaxation and single point, in our DFT code (180 atoms): 20 s on one H200.", "single points in HSE06, DD-PBE0, HISS, with the search for lower states, in our DFT code (180 atoms): 39 s on one H200.", "HSE06 relaxation and single point, in our DFT code (180 atoms): 21 s on one H200.", "single points in r²SCAN, HSE06, DD-PBE0, HISS, with the search for lower states, in our DFT code (180 atoms): 140 s on one H200.", "single points in HSE06, with the search for lower states, in our DFT code (180 atoms): 45 s on one H200."]}